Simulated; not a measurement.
{"formula": "Cs3VO3S", "space_group": "P2_1/m", "property": "spin–orbit splittings at the band edges", "method": {"name": "r²SCAN with spin–orbit coupling", "program": "dft", "known_error": "In our tests on 11 semiconductors with no atom heavier than tellurium, r²SCAN's split-off energies were typically 5% under the measured ones (in Carrier and Wei, arXiv:cond-mat/0403409), while its gaps are usually too narrow, and its spin splittings have had only one test against measurement (Sakano et al., arXiv:1205.3005)."}, "notes": ["The bands, and so the gap, were made self-consistent with spin–orbit coupling, with no atom moved.", "The crystal has an inversion, which with time reversal keeps every level twofold, so no band's spins are split.", "The remaining notes are on the crystal's structure and ground state.", "In a chromate or an alkali metal's vanadate, the gap in r²SCAN+rVV10 can be too wide, as four were by 15 to 23% in our tests."], "structure": {"cell": {"a": 6.852, "b": 6.252, "c": 9.557, "beta": 99.63}, "sites": [["Cs", "2e", 0.1747, 0.25, 0.029], ["Cs", "2e", 0.2385, 0.25, 0.5119], ["Cs", "2e", 0.6981, 0.25, 0.2336], ["V", "2e", 0.8071, 0.25, 0.7084], ["O", "2e", 0.6916, 0.25, 0.5378], ["O", "4f", 0.0495, 0.5294, 0.2587], ["S", "2e", 0.5844, 0.25, 0.8551]], "relaxed_in": "r²SCAN+rVV10", "starting_structure": "a guess, made by putting other elements into another crystal's structure, and relaxing or resizing it with learned potentials"}, "values": {"r²SCAN_gap_without_the_coupling_eV": 3.45, "r²SCAN_gap_with_the_coupling_eV": 3.44, "valence_top_at": "Γ", "conduction_bottom_at": "Γ", "valence_spin_splitting_meV": 0, "valence_spin_splitting_coefficient_α_eV_Å": 0, "conduction_spin_splitting_meV": 0, "conduction_spin_splitting_coefficient_α_eV_Å": 0}, "ground_state": {"method": "r²SCAN+rVV10", "program": "dft", "energy_above_hull_meV_per_atom": 0, "magnetic_order": "none"}, "notes_on_the_results": {"notes": ["Without the coupling, neither edge is a threefold level that lies clear of the other bands, so no split-off energy is given."]}, "run_times": {"this_property": ["r²SCAN single point (16 atoms, 24 k-points): 12 s on 4 vCPUs (AMD EPYC).", "r²SCAN single point (16 atoms, 96 k-points): 10 s on 16 vCPUs (AMD EPYC).", "r²SCAN single point with band energies, 2 runs (16 atoms, 24 k-points): 9 s (bands at 31 k-points) and 12 s (bands at 72 k-points) on 16 vCPUs (AMD EPYC).", "r²SCAN single point with band energies (16 atoms, 24 k-points, bands at 9 k-points): 16 s on 4 vCPUs (AMD EPYC).", "r²SCAN+SOC single point with band energies (16 atoms, 24 k-points, with a search for the band edges over many further k-points): 22 s on 16 vCPUs (AMD EPYC).", "Together these used 16 vCPU-minutes."]}}